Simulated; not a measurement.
{"formula": "Ba6MgAl2", "space_group": "Immm", "property": "magnetic ground state among collinear orders", "method": {"name": "r²SCAN", "program": "dft", "known_error": "On metals with no moment on V to Ni or in an f shell in our tests, it told rightly whether a magnet has a net moment or is an antiferromagnet in 4 of 7, gave moments to 7 of 18 that have no magnetic order, and made weak magnets' moments several times too large. Its competing phases and elements may have used any of our builds. Put on one zero, their energies agreed within 0.13 meV per atom in nine of ten, but about one magnetic run in fifty ended in another state."}, "notes": ["The moments are spins alone, and a site's is that within a sphere whose radius is about 0.4 of its atom's shortest bond.", "A label such as Ba1 counts that element's sites, in the structure's order."], "caution": "Some of these results are doubtful; see the notes after them.", "structure": {"cell": {"a": 11.392, "b": 11.811, "c": 12.675}, "sites": [["Ba", "8l", 0, 0.2995, 0.3186], ["Ba", "8m", 0.2083, 0, 0.2358], ["Ba", "8n", 0.1852, 0.2797, 0], ["Mg", "2a", 0, 0, 0], ["Mg", "2c", 0.5, 0.5, 0], ["Al", "4e", 0.3805, 0, 0], ["Al", "4j", 0.5, 0, 0.3961]], "relaxed_in": "r²SCAN", "starting_structure": "a calculated one from the Alexandria database"}, "values": {"magnetic_order": "ferromagnetic", "kind_of_order_is_decided_in_this_method": true, "net_moment_μB_per_formula_unit": 1.41, "magnetisation_T": 0.038, "site_moments_μB": {"Ba1": 0.04, "Ba2": 0.07, "Ba3": 0.03, "Mg1": 0.03, "Mg2": 0.39, "Al1": -0.07, "Al2": -0.04}, "spin_polarisation_at_fermi_level_percent": -7, "list_of_orders": [{"order": "parallel spins", "energy_meV_per_magnetic_atom": 0}, {"order": "spins opposed in 1/4 of the Mg2–Mg2 pairs at 10.37 Å", "energy_meV_per_magnetic_atom": 40}, {"order": "spins opposed in half of the Mg2–Mg2 pairs at 10.37 Å", "energy_meV_per_magnetic_atom": 224}, {"order": "spins opposed in all of the Mg2–Mg2 pairs at 10.37 Å", "energy_meV_per_magnetic_atom": 257}]}, "ground_state": {"method": "r²SCAN", "program": "dft", "energy_above_hull_meV_per_atom": 49}, "notes_on_the_results": {"notes": ["By their coarse meshes of k-points, the list's energies can be several meV off.", "The polarisation is averaged over about 0.1 eV, and is negative since it favours the minority spin.", "DFT often gives a metal weak moments that the real one lacks, so this one's may not be real.", "This is the lowest state found from five collinear starts. The list's distances and energies, per magnetic atom, are from rougher runs with fewer k-points, on the structure relaxed from parallel spins. With the two compared states relaxed and with the full k-points, the best other state lies 13.2 meV per magnetic atom higher. Most of the moment lies outside the spheres of the atoms that count as magnetic, so these energies aren't couplings between those atoms' spins. The best other state turns over less often than the simplest orders do, as with two layers up and two down, or unevenly, as with one spin in four. Against parallel spins, the lowest of the simplest lies at +93 meV per magnetic atom with the full k-points. The list leaves out the state without moments, which lies at +456. The atoms that count as magnetic here are half of the Mg."]}}